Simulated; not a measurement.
{"formula": "Pb3(B3O7)(NO3)", "space_group": "Pnma", "property": "an insulator's band gap by Slater's half-occupation idea, a semilocal stand-in for GW", "method": {"name": "the DFT-1/2 method, starting from the crystal as relaxed in r²SCAN", "program": "VASP 6.6.1; Quantum ESPRESSO 7.5 for the free atoms' tabulated potentials", "run_in": "PBEsol-1/2", "in_general": "Ferreira, Marques and Teles's method (2008) adds to PBEsol the change in an atom's potential on losing half an electron, cut off to give the widest gap. It is self-consistent, without spin–orbit coupling. Against Tran and Blaha's measured gaps (2017), ours average 0.3 eV too wide for 32 semiconductors (at worst 1.0), and too narrow for five wide-gap oxides (0.5), seven wide-gap halides (1.0), and copper(I) oxide and halides (0.9). Quantum ESPRESSO's atomic code gives that change in the potential, and VASP the levels. Our own scripts trim the change, add it to the PAW data, choose the shells and radii, and find the band edges.", "caveats": ["Its base functional and its rule for d shells were kept here partly because the alternatives overshot measured gaps further, and this crystal may have been among those compared."]}, "structure": {"cell": {"a": 10.392, "b": 7.987, "c": 11.162}, "sites": [["Pb", "4c", 0.2248, 0.25, 0.0387], ["Pb", "8d", 0.0802, 0.5206, 0.768], ["B", "4c", 0.1581, 0.25, 0.3046], ["B", "8d", 0.1243, 0.0982, 0.4969], ["N", "4c", 0.3863, 0.25, 0.5866], ["O", "4c", 0.0512, 0.25, 0.218], ["O", "4c", 0.1055, 0.25, 0.5559], ["O", "4c", 0.2801, 0.25, 0.2377], ["O", "4c", 0.3712, 0.25, 0.6977], ["O", "8d", 0.1038, 0.6137, 0.0308], ["O", "8d", 0.1216, 0.5448, 0.5628], ["O", "8d", 0.1519, 0.0958, 0.3772]], "relaxed_in": "r²SCAN", "starting_structure": "a measured one from the Crystallography Open Database"}, "values": {"band_gap_in_PBEsol-1/2_in_eV": 4.15, "excess_of_the_least_direct_gap_over_the_band_gap_in_PBEsol-1/2_in_eV": 0.01}, "notes_on_the_results": {"notes": ["Band gap in PBEsol-1/2, by VASP, on the structure that r²SCAN gave: 4.15 eV, indirect, from Γ to the zone-boundary point k = (0.5, 0, 0.5). The least direct gap is 4.16 eV, at Γ. Here k is in the reciprocal axes of the conventional cell.", "In plain PBEsol, the valence top's projection on the atoms' orbitals is 91% O p. Pb 6s held at least a quarter of the top at a later stage, once another shell had been corrected. Half an electron was taken from each of O 2p and Pb 6s.", "The radii were scanned on a coarser k-mesh, where plain PBEsol gives a gap of 3.04 eV. Each shell was scanned with the other kept shells corrected. With O 2p's potential cut off at 0.92, 1.08 and 1.26 Å, the gap is 3.88, 4.01 and 3.86 eV, against 2.53 without it, so 1.07 Å was taken, at the peak of a curve through those. With Pb 6s's potential cut off at 1.68, 1.96 and 2.29 Å, the gap is 4.01, 4.14 and 3.88 eV, against 3.27 without it, so 1.91 Å was taken, at the peak of a curve through those.", "With the correction, the projection is 92% O p at the valence top, and 40% N p, 39% O p and 16% Pb p at the conduction bottom.", "Band gap in r²SCAN itself, by our DFT code in the ground state: 3.52 eV, indirect, from Γ to the zone-boundary point k = (0.5, 0, 0.5)."]}, "run_times": {"this_calculation": ["VASP, PBEsol-1/2 ground state and band-edge search, with the coarser runs that choose the correction (68 atoms, 12 k-points): 2.6 h on 16 vCPUs (Intel Xeon)."]}}